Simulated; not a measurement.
{"subject": "Diffusion of F along the coincidence interface of Cu(111) with two sheets of graphene", "series": ["Solutes and the host's own atoms diffusing along the coincidence interface of Cu(111) with two sheets of graphene, in which the moving element changes", "Diffusion of F along interfaces of Cu (fcc), in which the liner or cap changes"], "method": "Plane-wave PAW r²SCAN+rVV10, at a cutoff of 570 eV, with no spin–orbit coupling, zero-point energy, tunnelling or entropy. The periodic cell has 136 sites and one defect, 8.7 Å from its images. Its size is fixed, as are the atoms at its second interface, 15.5 Å away through the Cu and 6.6 Å on the other side. The sheets were kept from sliding as a whole. The perfect crystal's cell has 108 sites, and meshes that are about as dense. A learned potential proposed the defect's forms and the hops between them, some of several atoms at once, from 4.5 Å into the Cu, where heights are negative, to 1.0 Å beyond the interface. The guest wasn't tried on the sites of the C or inside that, where it may lie lower. An optimiser of ours then relaxed on r²SCAN+rVV10's forces the forms that might be lowest, and the forms and saddles of the lowest routes, aiming at 0.03 eV/Å, on 6 k-points and with a Gaussian smearing of 0.25 eV. Those runs had no spin. Hops in which atoms pass from site to site in a ring round the cell were left out. Each relaxed hop was traced from end to end, in steps that move no atom by more than about 1 Å, so a short one may have no points but its ends and its top. No frequencies were calculated. Each energy is a single point on 36 k-points, with a search for lower electronic states, extrapolated from a smearing of 0.15 eV. There the program solves a few k-points and interpolates to the rest, and the search's trials take a coarser mesh. The other methods are such single points on r²SCAN+rVV10's deciding structures, on 36 k-points, scaled to their own volume of Cu: rev-vdW-DF2 (510 eV, lengths × 1.0138) and RPBE+D4 (510 eV, lengths × 0.998). Lengths, charges and moments are r²SCAN+rVV10's. A route is a chain of hops that carries F on without end, at least partly along the named direction, and its migration barrier is its highest point over that defect's lowest form. A guest and its vacancy or extra atom travel together, within about half the cell's width, so routes on which they part are left out. Each activation energy counts from the lowest state in its own cell, so where the interface binds the mover it can have a higher one than the crystal and still carry more. An activation energy adds the cost of forming that defect from the lowest state of F in the same cell, with the host's atoms taken from or given to the perfect crystal.", "known_errors": "In random cases without a gap, a second search, twice as hard and on another potential, changed the easiest direction's value by 0.03 eV on average (2% of the mean value), and by over 0.1 eV in 4 of 32, and the other direction's by 0.02 eV on average (1% of the mean value), and by over 0.1 eV in 3 of 32. In tests, mostly of metals' grain boundaries, a new search in a cell of about twice the area changed the easiest direction's value by 0.15 eV on average (8% of the mean value), and by over 0.1 eV in 7 of 12, and the other direction's by 0.13 eV on average (6% of the mean value), and by over 0.1 eV in 3 of 11. One ordered boundary or interface at 0 K isn't a real one, which is more disordered and has many routes.", "lab_check": "This sort missed its lab check, of activation energies along wires' interfaces. Differences between liners or caps were off by 0.39 eV, or 128% of their measured size. Real liners and caps are often amorphous, and ours are crystals.", "clean_interface": {"method": "r²SCAN+rVV10", "surface_cells_of_wire_and_partner": [12, 13], "angle_between_their_shortest_lattice_vectors_deg": 16.1, "wire_strain_percent": 0, "partner_principal_strains_percent": [-1.5, -1.5], "wire_thickness_A": 15.5, "partner_thickness_A": 6.6, "wire_atoms_in_a_full_layer": 12, "wire_atoms_added_at_the_interface": 0, "wires_outer_layers": [{"atoms": 12, "spacing_from_the_partners_first_layer_A": 3.26}], "pairs_across_the_interface": {"Cu-C": {"shortest_A": 3.28}}, "work_of_separation_J_m2": 0.49, "work_of_parting_one_layer_within_the_wire_J_m2": 3.25, "found_by": "learned potentials' searches over translations and the number of the wire's atoms, with the lowest forms relaxed in r²SCAN+rVV10. The orientation and termination were chosen, and the interface was kept sharp."}, "in_the_perfect_crystal": [{"defect": "F on a site", "searched": {"PET-MAD": {"starts": 5, "forms": 1}, "r²SCAN+rVV10": {"forms": 1}}, "forms": [{"form": "A", "F": {"neighbours_A": {"Cu": [2.27, 2.37, 2.41, 2.42, 2.46, 2.51, 2.59, 2.65, 2.68, 2.69, 2.72, 2.81]}, "next_atom_beyond_those_A": 3.34, "Voronoi_volume_A3": 11.5, "from_the_nearest_Cu_site_A": 0.3, "Bader_charge_e": -0.75}, "over_the_lowest_form_eV": {"r²SCAN+rVV10": 0.0}}], "lowest_form_over_the_lowest_state_of_F_here_eV": {"r²SCAN+rVV10": 0.0, "rev-vdW-DF2": 0.0, "RPBE+D4": 0.0}}, {"defect": "F in place of Cu, with one Cu vacancy", "searched": {"PET-MAD": {"starts": 20, "forms": 6, "paths": 24}, "r²SCAN+rVV10": {"forms": 2, "paths": 1, "further_tops_looked_at": 2}}, "forms": [{"form": "A", "F": {"neighbours_A": {"Cu": [2.16, 2.16, 2.17, 2.17]}, "next_atom_beyond_those_A": 2.84, "Voronoi_volume_A3": 13.6, "from_the_nearest_Cu_site_A": 1.26, "Bader_charge_e": -0.75}, "emptiest_Cu_site_before_it_was_emptied": {"neighbours_A": {"Cu": [2.52, 2.52, 2.52, 2.52, 2.52, 2.52, 2.52, 2.52, 2.52, 2.52, 2.52, 2.52]}, "next_atom_beyond_those_A": 3.56, "Voronoi_volume_A3": 11.3}, "nearest_atom_to_that_site_now_A": 1.26, "F_to_that_A": 1.26, "over_the_lowest_form_eV": {"r²SCAN+rVV10": 0.0}}, {"form": "B", "F": {"neighbours_A": {"Cu": [2.27, 2.27, 2.3, 2.53, 2.54, 2.55, 2.58, 2.59, 2.61, 2.8, 2.82, 2.85]}, "next_atom_beyond_those_A": 3.34, "Voronoi_volume_A3": 11.5, "from_the_nearest_Cu_site_A": 0.36, "Bader_charge_e": -0.75}, "emptiest_Cu_site_before_it_was_emptied": {"neighbours_A": {"Cu": [2.52, 2.52, 2.52, 2.52, 2.52, 2.52, 2.52, 2.52, 2.52, 2.52, 2.52, 2.52]}, "next_atom_beyond_those_A": 3.56, "Voronoi_volume_A3": 11.3}, "nearest_atom_to_that_site_now_A": 2.45, "F_to_that_A": 4.56, "over_the_lowest_form_eV": {"r²SCAN+rVV10": 0.7}}], "lowest_form_over_the_lowest_state_of_F_here_eV": {"r²SCAN+rVV10": 0.55, "rev-vdW-DF2": 0.52, "RPBE+D4": 1.1}, "main_hops": [{"hop": 1, "between_forms": ["A", "B"], "atoms_that_move_A": [["Cu", 2.43], ["F", 1.32]], "F_at_the_top": {"neighbours_A": {"Cu": [2.09, 2.16, 2.23, 2.44, 2.46, 2.61]}, "next_atom_beyond_those_A": 2.8, "Voronoi_volume_A3": 12.2, "Bader_charge_e": -0.76}, "top_over_its_two_ends_eV": {"r²SCAN+rVV10": [1.08, 0.38]}, "top_over_the_lowest_form_eV": {"r²SCAN+rVV10": 1.08}}], "lowest_route_in_any_direction": {"hops_in_a_repeat": 4, "repeat_A": 2.52, "highest_hop": 1, "migration_barrier_eV": {"r²SCAN+rVV10": 1.08, "rev-vdW-DF2": 0.94, "RPBE+D4": 1.1}}}, {"defect": "F as an interstitial", "searched": {"PET-MAD": {"starts": 23, "forms": 2, "paths": 7}, "r²SCAN+rVV10": {"forms": 2, "paths": 1}}, "forms": [{"form": "A", "F": {"neighbours_A": {"Cu": [2.04, 2.04, 2.04, 2.04, 2.05, 2.05]}, "next_atom_beyond_those_A": 3.1, "Voronoi_volume_A3": 8.5, "Bader_charge_e": -0.8}, "over_the_lowest_form_eV": {"r²SCAN+rVV10": 0.0}}, {"form": "B", "F": {"neighbours_A": {"Cu": [1.91, 1.92, 1.92, 1.92]}, "next_atom_beyond_those_A": 2.98, "Voronoi_volume_A3": 9.7, "Bader_charge_e": -0.76}, "over_the_lowest_form_eV": {"r²SCAN+rVV10": 0.02}}], "lowest_form_over_the_lowest_state_of_F_here_eV": {"r²SCAN+rVV10": 0.94, "rev-vdW-DF2": 0.89, "RPBE+D4": 1.27}, "main_hops": [{"hop": 1, "between_forms": ["B", "A"], "atoms_that_move_A": [["F", 1.55]], "F_at_the_top": {"neighbours_A": {"Cu": [1.9, 1.91, 1.91]}, "next_atom_beyond_those_A": 2.32, "Voronoi_volume_A3": 9.2, "Bader_charge_e": -0.77}, "top_over_its_two_ends_eV": {"r²SCAN+rVV10": [0.21, 0.22]}, "top_over_the_lowest_form_eV": {"r²SCAN+rVV10": 0.22}}], "lowest_route_in_any_direction": {"hops_in_a_repeat": 2, "repeat_A": 2.52, "highest_hop": 1, "migration_barrier_eV": {"r²SCAN+rVV10": 0.22, "rev-vdW-DF2": 0.2, "RPBE+D4": 0.22}}}], "at_the_interface": [{"defect": "F on a site", "searched": {"PET-MAD": {"starts": 24, "forms": 13}, "r²SCAN+rVV10": {"forms": 9}}, "forms": [{"form": "A", "F": {"height_A": -0.81, "neighbours_A": {"Cu": [1.96, 1.97]}, "next_atom_beyond_those_A": 2.6, "Voronoi_volume_A3": 15.5, "from_the_nearest_Cu_site_A": 1.29, "Bader_charge_e": -0.74}, "over_the_lowest_form_eV": {"r²SCAN+rVV10": 0.0}}, {"form": "B", "F": {"height_A": -0.83, "neighbours_A": {"Cu": [1.98, 1.98]}, "next_atom_beyond_those_A": 2.69, "Voronoi_volume_A3": 15.3, "from_the_nearest_Cu_site_A": 1.22, "Bader_charge_e": -0.75}, "over_the_lowest_form_eV": {"r²SCAN+rVV10": 0.05}}], "lowest_form_over_the_lowest_state_of_F_here_eV": {"r²SCAN+rVV10": 0.47, "rev-vdW-DF2": 0.4, "RPBE+D4": 0.42}}, {"defect": "F in place of Cu, with one Cu vacancy", "searched": {"PET-MAD": {"starts": 216, "forms": 224, "paths": 895}, "r²SCAN+rVV10": {"forms": 53, "paths": 10, "further_tops_looked_at": 29}}, "forms": [{"form": "A", "F": {"height_A": -0.87, "neighbours_A": {"Cu": [1.94, 1.98]}, "next_atom_beyond_those_A": 2.58, "Voronoi_volume_A3": 16.7, "from_the_nearest_Cu_site_A": 1.23, "Bader_charge_e": -0.74}, "emptiest_Cu_site_before_it_was_emptied": {"height_A": -1.63, "neighbours_A": {"Cu": [2.5, 2.5, 2.5, 2.52, 2.52, 2.52, 2.52, 2.52, 2.52]}, "next_atom_beyond_those_A": 3.43, "Voronoi_volume_A3": 14.2}, "nearest_atom_to_that_site_now_A": 2.44, "F_to_that_A": 2.73, "over_the_lowest_form_eV": {"r²SCAN+rVV10": 0.0}}, {"form": "B", "F": {"height_A": -0.86, "neighbours_A": {"Cu": [1.93, 1.98]}, "next_atom_beyond_those_A": 2.63, "Voronoi_volume_A3": 16.6, "from_the_nearest_Cu_site_A": 1.25, "Bader_charge_e": -0.74}, "emptiest_Cu_site_before_it_was_emptied": {"height_A": -1.63, "neighbours_A": {"Cu": [2.5, 2.5, 2.5, 2.51, 2.52, 2.52, 2.52, 2.52, 2.52]}, "next_atom_beyond_those_A": 3.28, "Voronoi_volume_A3": 14.2}, "nearest_atom_to_that_site_now_A": 2.45, "F_to_that_A": 2.73, "over_the_lowest_form_eV": {"r²SCAN+rVV10": 0.02}}, {"form": "C", "F": {"height_A": -1.15, "neighbours_A": {"Cu": [2.06, 2.06]}, "next_atom_beyond_those_A": 2.57, "Voronoi_volume_A3": 17.4, "from_the_nearest_Cu_site_A": 1.35, "Bader_charge_e": -0.76}, "emptiest_Cu_site_before_it_was_emptied": {"height_A": -1.63, "neighbours_A": {"Cu": [2.5, 2.5, 2.5, 2.51, 2.52, 2.52, 2.52, 2.52, 2.52]}, "next_atom_beyond_those_A": 3.28, "Voronoi_volume_A3": 14.2}, "nearest_atom_to_that_site_now_A": 1.35, "F_to_that_A": 1.35, "over_the_lowest_form_eV": {"r²SCAN+rVV10": 0.04}}, {"form": "D", "F": {"height_A": -1.15, "neighbours_A": {"Cu": [2.06, 2.06]}, "next_atom_beyond_those_A": 2.56, "Voronoi_volume_A3": 17.6, "from_the_nearest_Cu_site_A": 1.35, "Bader_charge_e": -0.76}, "emptiest_Cu_site_before_it_was_emptied": {"height_A": -1.63, "neighbours_A": {"Cu": [2.5, 2.5, 2.5, 2.51, 2.52, 2.52, 2.52, 2.52, 2.52]}, "next_atom_beyond_those_A": 3.35, "Voronoi_volume_A3": 14.2}, "nearest_atom_to_that_site_now_A": 1.35, "F_to_that_A": 1.35, "over_the_lowest_form_eV": {"r²SCAN+rVV10": 0.04}}, {"form": "E", "F": {"height_A": -0.87, "neighbours_A": {"Cu": [1.94, 1.99]}, "next_atom_beyond_those_A": 2.66, "Voronoi_volume_A3": 16.7, "from_the_nearest_Cu_site_A": 1.21, "Bader_charge_e": -0.74}, "emptiest_Cu_site_before_it_was_emptied": {"height_A": -1.63, "neighbours_A": {"Cu": [2.5, 2.5, 2.5, 2.52, 2.52, 2.52, 2.52, 2.52, 2.52]}, "next_atom_beyond_those_A": 3.43, "Voronoi_volume_A3": 14.2}, "nearest_atom_to_that_site_now_A": 2.43, "F_to_that_A": 2.77, "over_the_lowest_form_eV": {"r²SCAN+rVV10": 0.06}}], "lowest_form_over_the_lowest_state_of_F_here_eV": {"r²SCAN+rVV10": 1.05, "rev-vdW-DF2": 0.91, "RPBE+D4": 1.16}, "main_hops": [{"hop": 1, "between_forms": ["D", "E"], "atoms_that_move_A": [["F", 1.6]], "F_at_the_top": {"height_A": -1.07, "neighbours_A": {"Cu": [1.91]}, "next_atom_beyond_those_A": 2.58, "Voronoi_volume_A3": 17.9, "Bader_charge_e": -0.75}, "top_over_its_two_ends_eV": {"r²SCAN+rVV10": [0.17, 0.15]}, "top_over_the_lowest_form_eV": {"r²SCAN+rVV10": 0.21}}, {"hop": 2, "between_forms": ["one that isn't listed", "one that isn't listed"], "atoms_that_move_A": [["Cu", 2.36]], "Cu_at_the_top": {"height_A": -1.71, "neighbours_A": {"F": [1.95], "Cu": [2.33, 2.5, 2.54, 2.54]}, "next_atom_beyond_those_A": 3.0, "Voronoi_volume_A3": 17.1, "Bader_charge_e": 0.3}, "top_over_the_lowest_form_eV": {"r²SCAN+rVV10": 0.44}}, {"hop": 3, "between_forms": ["E", "C"], "atoms_that_move_A": [["Cu", 2.35]], "Cu_at_the_top": {"height_A": -1.71, "neighbours_A": {"F": [1.96], "Cu": [2.34, 2.5, 2.54, 2.55]}, "next_atom_beyond_those_A": 2.99, "Voronoi_volume_A3": 17.1, "Bader_charge_e": 0.3}, "top_over_its_two_ends_eV": {"r²SCAN+rVV10": [0.38, 0.4]}, "top_over_the_lowest_form_eV": {"r²SCAN+rVV10": 0.44}}, {"hop": 4, "between_forms": ["one that isn't listed", "one that isn't listed"], "atoms_that_move_A": [["Cu", 2.41]], "Cu_at_the_top": {"height_A": -1.67, "neighbours_A": {"F": [1.92], "Cu": [2.32, 2.33, 2.61, 2.62]}, "next_atom_beyond_those_A": 3.23, "Voronoi_volume_A3": 16.5, "Bader_charge_e": 0.33}, "top_over_the_lowest_form_eV": {"r²SCAN+rVV10": 0.46}}, {"hop": 5, "between_forms": ["C", "B"], "atoms_that_move_A": [["Cu", 2.37]], "Cu_at_the_top": {"height_A": -1.67, "neighbours_A": {"F": [1.92], "Cu": [2.32, 2.33, 2.61, 2.63]}, "next_atom_beyond_those_A": 3.23, "Voronoi_volume_A3": 16.4, "Bader_charge_e": 0.33}, "top_over_its_two_ends_eV": {"r²SCAN+rVV10": [0.43, 0.44]}, "top_over_the_lowest_form_eV": {"r²SCAN+rVV10": 0.47}}], "lowest_route_along_[-101]": {"hops_in_a_repeat": 16, "repeat_A": {"[-101]": 7.55, "[1-21]": 4.36}, "highest_hop": 5, "migration_barrier_eV": {"r²SCAN+rVV10": 0.47, "rev-vdW-DF2": 0.41, "RPBE+D4": 0.43}}, "lowest_route_along_[1-21]": {"hops_in_a_repeat": 16, "repeat_A": {"[-101]": 7.55, "[1-21]": 4.36}, "highest_hop": 5, "migration_barrier_eV": {"r²SCAN+rVV10": 0.47, "rev-vdW-DF2": 0.41, "RPBE+D4": 0.43}}}, {"defect": "F as an interstitial", "searched": {"PET-MAD": {"starts": 96, "forms": 17, "paths": 74}, "r²SCAN+rVV10": {"forms": 8, "paths": 4, "further_tops_looked_at": 1}}, "forms": [{"form": "A", "F": {"height_A": -0.49, "neighbours_A": {"Cu": [1.99, 2.0, 2.0]}, "next_atom_beyond_those_A": 2.68, "Voronoi_volume_A3": 12.4, "Bader_charge_e": -0.74}, "over_the_lowest_form_eV": {"r²SCAN+rVV10": 0.0}}, {"form": "B", "F": {"height_A": -0.5, "neighbours_A": {"Cu": [1.99, 1.99, 2.0]}, "next_atom_beyond_those_A": 2.47, "Voronoi_volume_A3": 12.7, "Bader_charge_e": -0.74}, "over_the_lowest_form_eV": {"r²SCAN+rVV10": 0.02}}, {"form": "C", "F": {"height_A": -0.5, "neighbours_A": {"Cu": [1.99, 1.99, 1.99]}, "next_atom_beyond_those_A": 2.39, "Voronoi_volume_A3": 12.9, "Bader_charge_e": -0.74}, "over_the_lowest_form_eV": {"r²SCAN+rVV10": 0.02}}, {"form": "D", "F": {"height_A": -0.5, "neighbours_A": {"Cu": [1.99, 1.99, 2.0]}, "next_atom_beyond_those_A": 2.47, "Voronoi_volume_A3": 12.9, "Bader_charge_e": -0.74}, "over_the_lowest_form_eV": {"r²SCAN+rVV10": 0.03}}, {"form": "E", "F": {"height_A": -0.5, "neighbours_A": {"Cu": [1.99, 2.0, 2.0]}, "next_atom_beyond_those_A": 2.39, "Voronoi_volume_A3": 12.9, "Bader_charge_e": -0.74}, "over_the_lowest_form_eV": {"r²SCAN+rVV10": 0.05}}, {"form": "F", "F": {"height_A": -0.45, "neighbours_A": {"Cu": [1.99, 2.0, 2.01]}, "next_atom_beyond_those_A": 2.55, "Voronoi_volume_A3": 12.6, "Bader_charge_e": -0.74}, "over_the_lowest_form_eV": {"r²SCAN+rVV10": 0.09}}, {"form": "G", "F": {"height_A": -0.46, "neighbours_A": {"Cu": [2.0, 2.0, 2.01]}, "next_atom_beyond_those_A": 2.39, "Voronoi_volume_A3": 12.9, "Bader_charge_e": -0.74}, "over_the_lowest_form_eV": {"r²SCAN+rVV10": 0.11}}], "lowest_form_over_the_lowest_state_of_F_here_eV": {"r²SCAN+rVV10": 0.0, "rev-vdW-DF2": 0.0, "RPBE+D4": 0.0}, "main_hops": [{"hop": 1, "between_forms": ["F", "D"], "atoms_that_move_A": [["F", 1.42]], "F_at_the_top": {"height_A": -0.43, "neighbours_A": {"Cu": [1.93, 1.93]}, "next_atom_beyond_those_A": 2.48, "Voronoi_volume_A3": 12.9, "Bader_charge_e": -0.74}, "top_over_its_two_ends_eV": {"r²SCAN+rVV10": [0.13, 0.19]}, "top_over_the_lowest_form_eV": {"r²SCAN+rVV10": 0.22}}, {"hop": 2, "between_forms": ["F", "E"], "atoms_that_move_A": [["F", 1.44]], "F_at_the_top": {"height_A": -0.44, "neighbours_A": {"Cu": [1.93, 1.93]}, "next_atom_beyond_those_A": 2.45, "Voronoi_volume_A3": 13.1, "Bader_charge_e": -0.74}, "top_over_its_two_ends_eV": {"r²SCAN+rVV10": [0.14, 0.19]}, "top_over_the_lowest_form_eV": {"r²SCAN+rVV10": 0.23}}, {"hop": 3, "between_forms": ["C", "G"], "atoms_that_move_A": [["F", 1.44]], "F_at_the_top": {"height_A": -0.44, "neighbours_A": {"Cu": [1.92, 1.93]}, "next_atom_beyond_those_A": 2.43, "Voronoi_volume_A3": 13.1, "Bader_charge_e": -0.74}, "top_over_its_two_ends_eV": {"r²SCAN+rVV10": [0.21, 0.12]}, "top_over_the_lowest_form_eV": {"r²SCAN+rVV10": 0.23}}, {"hop": 4, "between_forms": ["D", "G"], "atoms_that_move_A": [["F", 1.44]], "F_at_the_top": {"height_A": -0.44, "neighbours_A": {"Cu": [1.92, 1.94]}, "next_atom_beyond_those_A": 2.4, "Voronoi_volume_A3": 13.1, "Bader_charge_e": -0.74}, "top_over_its_two_ends_eV": {"r²SCAN+rVV10": [0.2, 0.12]}, "top_over_the_lowest_form_eV": {"r²SCAN+rVV10": 0.23}}], "lowest_route_along_[-101]": {"hops_in_a_repeat": 8, "repeat_A": {"[-101]": 7.55, "[1-21]": 4.36}, "highest_hop": 4, "migration_barrier_eV": {"r²SCAN+rVV10": 0.23, "rev-vdW-DF2": 0.21, "RPBE+D4": 0.18}}, "lowest_route_along_[1-21]": {"hops_in_a_repeat": 8, "repeat_A": {"[-101]": 7.55, "[1-21]": 4.36}, "highest_hop": 4, "migration_barrier_eV": {"r²SCAN+rVV10": 0.23, "rev-vdW-DF2": 0.21, "RPBE+D4": 0.18}}}], "result": {"in the perfect crystal": {"carried_in_r²SCAN+rVV10_by": "F as an interstitial", "activation_energy_eV": {"r²SCAN+rVV10": 1.17, "rev-vdW-DF2": 1.09, "RPBE+D4": 1.49}}, "along [-101]": {"carried_in_r²SCAN+rVV10_by": "F as an interstitial", "activation_energy_eV": {"r²SCAN+rVV10": 0.23, "rev-vdW-DF2": 0.21, "RPBE+D4": 0.18}}, "along [1-21]": {"carried_in_r²SCAN+rVV10_by": "F as an interstitial", "activation_energy_eV": {"r²SCAN+rVV10": 0.23, "rev-vdW-DF2": 0.21, "RPBE+D4": 0.18}}, "segregation_energy_eV_negative_if_bound": {"r²SCAN+rVV10": -2.08, "rev-vdW-DF2": -1.83, "RPBE+D4": -2.05}, "easiest_top_over_the_lowest_state_in_the_perfect_crystal_eV": {"r²SCAN+rVV10": -1.85, "rev-vdW-DF2": -1.63, "RPBE+D4": -1.88}, "easiest_direction_less_the_perfect_crystal_eV": {"r²SCAN+rVV10": -0.93, "rev-vdW-DF2": -0.88, "RPBE+D4": -1.31}, "agreement": "The methods agree on the sign. In r²SCAN+rVV10, rev-vdW-DF2 and RPBE+D4 the activation energy is lower along the interface. They span 0.43 eV, or 33% of the largest.", "with_the_segregation_energy_counted": {"about": "That difference plus the segregation energy is the change in the activation energy of the flux of F, while it's dilute and in equilibrium with the perfect crystal. A strongly bound one soon fills its sites, and then gains less.", "easiest_direction_less_the_perfect_crystal_eV": {"r²SCAN+rVV10": -3.01, "rev-vdW-DF2": -2.71, "RPBE+D4": -3.36}, "agreement": "The methods agree on the sign. In r²SCAN+rVV10, rev-vdW-DF2 and RPBE+D4 that flux has a lower activation energy along the interface. They span 0.65 eV, or 19% of the largest."}, "log10_rates": {"about": "The common logarithm of (kT/h) exp(−E/kT), per second, with that activation energy as E. The prefactor is assumed, and entropies and correlation are left out, so it may be off by a few powers of ten.", "at_100_C": {"easiest direction": {"r²SCAN+rVV10": 9.8, "rev-vdW-DF2": 10.1, "RPBE+D4": 10.5, "spread": 0.7}, "perfect crystal": {"r²SCAN+rVV10": -2.9, "rev-vdW-DF2": -1.8, "RPBE+D4": -7.2, "spread": 5.4}}, "at_400_C": {"easiest direction": {"r²SCAN+rVV10": 11.4, "rev-vdW-DF2": 11.6, "RPBE+D4": 11.8, "spread": 0.4}, "perfect crystal": {"r²SCAN+rVV10": 4.4, "rev-vdW-DF2": 5.0, "RPBE+D4": 2.0, "spread": 3.0}}}}, "structures": {"of": "F as an interstitial, at the interface, relaxed in r²SCAN+rVV10", "cell_A": [[7.5521, 4.3602, 0.0], [-7.5521, 4.3602, 0.0], [0.0, 0.0, 22.0995]], "interface_at_z_A": 11.05, "symbols": "Cu Cu Cu Cu Cu Cu Cu Cu Cu Cu Cu Cu C C C C C C C C C C C C C C C C C C C C C C C C C C Cu Cu Cu Cu Cu Cu Cu Cu Cu Cu Cu Cu Cu Cu Cu Cu Cu Cu Cu Cu Cu Cu Cu Cu Cu Cu Cu Cu Cu Cu Cu Cu Cu Cu Cu Cu Cu Cu Cu Cu Cu Cu Cu Cu Cu Cu Cu Cu Cu Cu Cu Cu Cu Cu Cu Cu Cu Cu Cu Cu Cu Cu Cu Cu Cu Cu Cu Cu Cu Cu Cu Cu C C C C C C C C C C C C C C C C C C C C C C C C C C F", "lowest_form_A": [[3.96, 5.72, 19.25], [2.7, -0.82, 19.25], [0.18, 7.9, 19.25], [6.48, -3.0, 19.25], [5.22, -0.82, 19.25], [1.45, 1.36, 19.25], [0.19, 3.54, 19.26], [6.48, 1.36, 19.26], [3.96, 1.36, 19.25], [2.7, 3.54, 19.25], [1.44, 5.73, 19.26], [5.22, 3.54, 19.25], [5.22, 5.0, 16.0], [4.83, 3.66, 16.0], [2.9, 5.67, 15.99], [2.51, 4.33, 15.99], [3.48, 3.32, 15.99], [3.09, 1.98, 15.99], [0.57, 6.34, 15.98], [0.19, 5.0, 15.98], [1.15, 3.99, 15.98], [0.77, 2.65, 15.99], [1.73, 1.64, 15.99], [1.35, 0.3, 15.99], [5.8, 2.65, 15.99], [5.41, 1.31, 15.99], [6.38, 0.3, 15.98], [6.0, -1.04, 15.99], [6.96, -2.05, 15.99], [6.58, -3.39, 16.0], [7.54, 4.33, 15.99], [7.16, 2.98, 15.99], [4.06, 0.97, 15.99], [3.67, -0.37, 15.99], [4.64, -1.38, 15.99], [4.25, 6.0, 16.0], [2.32, -0.7, 15.99], [1.93, 6.67, 15.99], [5.22, 5.0, 21.27], [3.96, -1.54, 21.28], [1.44, 7.18, 21.28], [0.18, 0.64, 21.28], [6.48, -1.54, 21.28], [2.7, 0.64, 21.27], [1.44, 2.82, 21.28], [0.18, 5.0, 21.28], [5.22, 0.64, 21.28], [3.96, 2.82, 21.28], [2.7, 5.0, 21.28], [6.48, 2.82, 21.28], [6.48, 4.27, 1.21], [5.22, -2.27, 1.21], [2.71, 6.45, 1.21], [1.45, -0.09, 1.21], [0.19, 2.09, 1.22], [3.96, -0.09, 1.21], [2.7, 2.09, 1.21], [1.45, 4.27, 1.21], [6.48, -0.09, 1.21], [5.22, 2.09, 1.22], [3.96, 4.27, 1.21], [0.19, 6.45, 1.21], [0.19, 7.91, 3.26], [6.48, -3.0, 3.26], [3.97, 5.73, 3.26], [2.71, -0.82, 3.26], [1.45, 1.36, 3.26], [5.22, -0.82, 3.26], [3.96, 1.36, 3.26], [2.71, 3.54, 3.26], [0.19, 3.54, 3.25], [6.48, 1.36, 3.25], [5.22, 3.55, 3.26], [1.45, 5.72, 3.25], [1.45, 7.18, 5.3], [0.19, 0.64, 5.31], [5.22, 5.0, 5.31], [3.96, -1.54, 5.31], [2.7, 0.64, 5.31], [6.48, -1.54, 5.3], [5.22, 0.64, 5.3], [3.96, 2.82, 5.31], [1.44, 2.82, 5.3], [0.19, 5.0, 5.29], [6.48, 2.81, 5.3], [2.7, 5.0, 5.3], [2.72, 6.46, 7.34], [1.45, -0.1, 7.34], [6.48, 4.26, 7.34], [5.24, -2.27, 7.34], [3.97, -0.08, 7.34], [0.19, 2.08, 7.34], [6.49, -0.09, 7.34], [5.22, 2.1, 7.34], [2.7, 2.09, 7.34], [1.44, 4.27, 7.34], [0.19, 6.45, 7.34], [3.96, 4.28, 7.34], [3.99, 5.73, 9.38], [2.72, -0.79, 9.39], [0.19, 7.94, 9.36], [6.47, -3.02, 9.38], [5.2, -0.83, 9.36], [1.46, 1.34, 9.39], [0.19, 3.42, 9.34], [6.38, 1.43, 9.34], [3.94, 1.37, 9.39], [2.73, 3.53, 9.36], [1.56, 5.79, 9.34], [5.21, 3.57, 9.38], [5.23, 5.0, 12.73], [3.88, 4.67, 12.74], [2.9, 5.67, 12.78], [1.55, 5.34, 12.85], [3.49, 3.32, 12.74], [2.13, 2.99, 12.77], [0.58, 6.34, 12.85], [6.78, 1.65, 12.85], [1.16, 3.99, 12.84], [7.36, -0.7, 12.85], [1.74, 1.65, 12.73], [0.39, 1.31, 12.74], [5.81, 2.65, 12.77], [4.46, 2.32, 12.74], [6.39, 0.3, 12.84], [5.04, -0.03, 12.77], [6.97, -2.04, 12.77], [5.62, -2.38, 12.74], [7.55, 4.33, 12.74], [6.2, 3.99, 12.74], [4.07, 0.98, 12.73], [2.71, 0.64, 12.72], [4.65, -1.37, 12.74], [3.29, -1.71, 12.74], [2.33, -0.7, 12.73], [0.97, 7.68, 12.77], [0.19, 5.0, 10.56]], "top_of_the_easiest_route_A": [[3.96, 5.72, 19.25], [2.7, -0.82, 19.25], [0.18, 7.9, 19.25], [6.48, -3.0, 19.25], [5.22, -0.82, 19.25], [1.45, 1.36, 19.25], [0.19, 3.54, 19.26], [6.48, 1.36, 19.26], [3.96, 1.36, 19.25], [2.7, 3.54, 19.25], [1.44, 5.73, 19.26], [5.22, 3.54, 19.25], [5.22, 5.0, 16.0], [4.83, 3.66, 16.0], [2.9, 5.67, 15.99], [2.51, 4.33, 15.99], [3.48, 3.32, 15.99], [3.09, 1.98, 15.99], [0.57, 6.34, 15.98], [0.19, 5.0, 15.98], [1.15, 3.99, 15.98], [0.77, 2.65, 15.99], [1.73, 1.64, 15.99], [1.35, 0.3, 15.99], [5.8, 2.65, 15.99], [5.41, 1.31, 15.99], [6.38, 0.3, 15.98], [6.0, -1.04, 15.99], [6.96, -2.05, 15.99], [6.58, -3.39, 16.0], [7.54, 4.33, 15.99], [7.16, 2.98, 15.99], [4.06, 0.97, 15.99], [3.67, -0.37, 15.99], [4.64, -1.38, 15.99], [4.25, 6.0, 16.0], [2.32, -0.7, 15.99], [1.93, 6.67, 15.99], [5.22, 5.0, 21.27], [3.96, -1.54, 21.27], [1.44, 7.18, 21.27], [0.18, 0.64, 21.27], [6.48, -1.54, 21.27], [2.7, 0.64, 21.27], [1.44, 2.82, 21.28], [0.18, 5.0, 21.28], [5.22, 0.64, 21.27], [3.96, 2.82, 21.27], [2.7, 5.0, 21.27], [6.48, 2.82, 21.27], [6.48, 4.28, 1.21], [5.22, -2.26, 1.21], [2.7, 6.46, 1.21], [1.44, -0.08, 1.21], [0.18, 2.1, 1.21], [3.96, -0.08, 1.21], [2.7, 2.1, 1.21], [1.45, 4.28, 1.21], [6.48, -0.08, 1.21], [5.22, 2.1, 1.21], [3.96, 4.28, 1.21], [0.18, 6.46, 1.21], [0.18, 7.91, 3.25], [6.47, -2.99, 3.25], [3.95, 5.74, 3.25], [2.7, -0.81, 3.25], [1.44, 1.37, 3.25], [5.21, -0.8, 3.26], [3.96, 1.38, 3.26], [2.7, 3.55, 3.26], [0.18, 3.55, 3.25], [6.48, 1.37, 3.26], [5.22, 3.55, 3.26], [1.44, 5.73, 3.26], [1.43, 7.19, 5.29], [0.18, 0.65, 5.28], [5.21, 5.01, 5.29], [3.95, -1.53, 5.3], [2.69, 0.65, 5.29], [6.47, -1.53, 5.29], [5.22, 0.65, 5.31], [3.96, 2.83, 5.31], [1.44, 2.83, 5.29], [0.18, 5.0, 5.3], [6.47, 2.82, 5.29], [2.7, 5.01, 5.31], [2.68, 6.47, 7.34], [1.43, -0.07, 7.32], [6.47, 4.29, 7.32], [5.19, -2.24, 7.32], [3.95, -0.06, 7.34], [0.18, 2.1, 7.32], [6.47, -0.09, 7.34], [5.22, 2.11, 7.35], [2.7, 2.11, 7.34], [1.45, 4.27, 7.34], [0.18, 6.45, 7.33], [3.96, 4.29, 7.35], [3.92, 5.75, 9.36], [2.71, -0.8, 9.37], [0.24, 7.79, 9.3], [6.38, -2.85, 9.28], [5.18, -0.76, 9.37], [1.47, 1.4, 9.35], [0.19, 3.58, 9.37], [6.46, 1.35, 9.37], [3.95, 1.38, 9.4], [2.7, 3.56, 9.39], [1.45, 5.7, 9.38], [5.18, 3.54, 9.36], [5.22, 5.0, 12.84], [3.87, 4.66, 12.76], [2.9, 5.67, 12.72], [1.54, 5.34, 12.71], [3.48, 3.32, 12.74], [2.12, 2.99, 12.73], [0.57, 6.34, 12.77], [6.77, 1.65, 12.76], [1.16, 4.0, 12.72], [7.35, -0.7, 12.73], [1.73, 1.65, 12.79], [0.38, 1.31, 12.88], [5.8, 2.66, 12.81], [4.45, 2.32, 12.75], [6.38, 0.3, 12.71], [5.03, -0.03, 12.71], [6.97, -2.04, 12.81], [5.61, -2.38, 12.8], [7.55, 4.33, 12.94], [6.19, 3.99, 12.91], [4.06, 0.98, 12.71], [2.7, 0.64, 12.75], [4.64, -1.37, 12.72], [3.29, -1.71, 12.72], [2.32, -0.7, 12.76], [0.96, 7.68, 12.84], [-0.52, 9.0, 10.61]]}, "run_times": ["r²SCAN+rVV10 stresses of the perfect crystal, for its lattice, in the DFT code (1 atoms): 5 s on 16 vCPUs (AMD EPYC).", "search for forms and paths on the learned potential PET-MAD, 21 runs (107 to 137 atoms): 1 to 483 s each on 8 vCPUs (AMD EPYC, Intel Xeon).", "search for forms and paths on the learned potential PET-MAD, 2 runs (135 to 137 atoms): 1,662 to 7,640 s each on 16 vCPUs (AMD EPYC).", "force constants on the learned potential PET-MAD, from which DFT's optimiser starts, 18 runs (135 to 137 atoms): 56 to 414 s each on 8 vCPUs (AMD EPYC, Intel Xeon).", "r²SCAN+rVV10 relaxations of forms, paths and saddles in the DFT code, 20 runs (135 to 137 atoms): 30 to 286 s each on one H100.", "r²SCAN+rVV10 single point, with a search for lower electronic states, in the DFT code, 32 runs (107 to 137 atoms): 38 to 63 s each on one H100.", "rev-vdW-DF2 stresses of the perfect crystal, for its lattice, in the DFT code (1 atoms): 6 s on 16 vCPUs (AMD EPYC).", "rev-vdW-DF2 single point, with a search for lower electronic states, in the DFT code, 16 runs (107 to 137 atoms): 24 to 30 s each on one H100.", "RPBE+D4 stresses of the perfect crystal, for its lattice, in the DFT code (1 atoms): 6 s on 16 vCPUs (AMD EPYC).", "RPBE+D4 single point, with a search for lower electronic states, in the DFT code, 16 runs (107 to 137 atoms): 22 to 34 s each on one H100.", "rev-vdW-DF2 single point, with a search for lower electronic states, in the DFT code, 2 runs (108 to 136 atoms): 301 to 551 s each on 16 vCPUs (AMD EPYC, Intel Xeon 6975P-C).", "RPBE+D4 single point, with a search for lower electronic states, in the DFT code, 2 runs (108 to 136 atoms): 264 to 544 s each on 16 vCPUs (AMD EPYC, Intel Xeon).", "r²SCAN+rVV10 relaxations of forms, paths and saddles in the DFT code, 7 runs (107 to 109 atoms): 250 to 924 s each on 8 vCPUs (AMD EPYC 9755)."]}